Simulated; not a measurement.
{"formula": "Ca2(Se2O5)(SeO3)", "space_group": "P-1", "property": "point defect", "of": {"defect": "Mg on Ca's site", "site": ["Ca", "2i", 0.2079, 0.3392, 0.0381]}, "method": {"name": "r²SCAN supercell at one k-point, searched from several starting structures in PBEsol, corrected for its size, and set against HSE06's band edges", "program": "VASP 6.6.1, with our DFT code for the band edges and the permittivity, and pydefect 0.10.1 for the correction"}, "notes": ["O₂ is taken as no richer than at 1000 K and 1 bar, and all else is at 0 K.", "An electron that might trap itself beside it wasn't sought. This Mg has its usual valence at a charge of 0, so at −2 the last electrons may be trapped on the host's atoms beside it. Only the nearest neighbours are listed, so longer bonds may be left out. HSE06 often makes so wide a gap too narrow, by a few tenths of an eV or, in the widest, by over 2 eV, so levels may lie further from one edge or both than is given, and one just inside the true gap may be missed. The edges' error also passes into the formation energies of charged states, and of those with a shallow or localised carrier.", "The remaining notes are on the crystal's structure and ground state.", "The gap in r²SCAN is typically 20 to 30% too narrow, by our tests."], "caution": "Some of these results are doubtful; see the notes after them.", "structure": {"cell": {"a": 5.521, "b": 8.255, "c": 8.725, "alpha": 92.8, "beta": 95.91, "gamma": 97.33}, "sites": [["Ca", "2i", 0.2079, 0.3392, 0.0381], ["Ca", "2i", 0.258, 0.5442, 0.6525], ["Se", "2i", 0.225, 0.1774, 0.4207], ["Se", "2i", 0.2734, 0.9435, 0.8177], ["Se", "2i", 0.3242, 0.6899, 0.2396], ["O", "2i", 0.0054, 0.0222, 0.3112], ["O", "2i", 0.0484, 0.3147, 0.4782], ["O", "2i", 0.0484, 0.5733, 0.1788], ["O", "2i", 0.1819, 0.7547, 0.8702], ["O", "2i", 0.2486, 0.0731, 0.9628], ["O", "2i", 0.3674, 0.2668, 0.2798], ["O", "2i", 0.4114, 0.6267, 0.4159], ["O", "2i", 0.4903, 0.4178, 0.86]], "relaxed_in": "r²SCAN", "starting_structure": "a calculated one from the Materials Project"}, "values": {"host_band_gap_eV": 4.92, "stable_charges": [0], "further_charges_may_be_stable": true, "transition_levels": [], "formation_energy_with_fermi_level_at_valence_band_top_eV": {"0": 0.49}, "formation_energy_with_fermi_level_in_mid_gap_eV": 0.49, "growth_for_these_energies": {"favours_the_defect": "most", "chemical_potentials_from_elements_at_0_K_eV": {"Mg": -5.49, "Ca": -6.79}, "in_equilibrium_with": ["solid MgSeO₃ (structure by analogy)", "solid MgSe₂O₅ from the Materials Project"]}}, "ground_state": {"method": "r²SCAN", "program": "our DFT code", "energy_above_hull_meV_per_atom": 0, "magnetic_order": "none"}, "notes_on_the_results": {"notes": ["Charges from +2 to −2 were calculated, in a supercell of 78 atoms whose images lie 10.5 Å apart. There, at one mean-value k-point, away from Γ, VASP relaxed 19 defect structures with PBEsol, and then, with r²SCAN, the best at each charge that the defect held. A relaxation stops, often at its first step in the second functional, once it is predicted to gain under 4 meV more in the first or 8 meV in the second, and that gain is counted. One that runs out of steps may have up to 50 meV left. The size correction (after Kumagai and Oba) uses a static permittivity of 6.0 to 11.7 by axis. Of two sites it is on the one that is lowest at a charge of 0, by 0.11 eV in PBEsol. Its other charges were started only there, and on another site its levels may differ.", "Aligned by the mean electrostatic potential, HSE06's valence-band top lies 0.60 eV below r²SCAN's, and its conduction-band bottom 0.40 eV above r²SCAN's, whose gap is 3.93 eV with the supercell's settings. Unless it is said below, a deep level stays put while those edges move, so its depth changes by that edge's shift.", "At a charge of 0, it has 6 O at 2.08 to 2.29 Å, where Ca had 7 O at 2.31 to 2.54 Å (of which 1 O is now 2.96 Å away). At a charge of −2, it has 6 O at 2.08 to 2.30 Å, where Ca had 7 O at 2.31 to 2.54 Å (of which 1 O is now 2.92 Å away), and one O atom has moved 1.0 Å off its site. At a charge of +1 the defect has the localised hole. 26% of its orbital is on one Se, with 64% in all on three O nearby. The Se's 3 bonds to O, of 1.69 to 1.73 Å, shorten by 0.05 Å. The Se moves 0.19 Å relative to those neighbours.", "At a charge of +2 it or the atoms near it can rearrange, but the best such structure that was found misses being stable by 0.17 eV where it comes nearest: it has 6 O at 2.15 to 2.30 Å, where Ca had 7 O at 2.31 to 2.54 Å (of which 1 O is now 2.86 Å away), and lies 0.4 Å off the site, and 2 O atoms have moved 0.8 Å off their sites, and two O have formed a bond of 1.46 Å.", "The following capture's numbers are only for information, and aren't settled, since the energy of one of its two charges isn't. At a charge of −2 the defect can capture a hole from the valence-band top, which frees 3.22 eV. The atoms then move, by 5.6 amu^½ Å in mass-weighted distance, and give 0.99 eV to phonons, so the emission peaks at 2.23 eV. Of that relaxation, 0.14 eV is the correction for the cell's size, mostly for the ions' polarisation beyond it. The motion and its forces are only those within the cell. By the forces that set off that motion, the phonons' mean energy is 54 meV, and so the Huang–Rhys factor is 18. That makes the band 0.54 eV wide at half its height in the cold, and 0.62 eV at 300 K. The two states' parabolas cross 1.3 eV up, which is the classical barrier to capture without light. Any error in HSE06's gap passes into these energies. This capture is at the level (−1/−2), 3.22 eV above the valence-band top and 1.70 eV below the conduction-band bottom. That isn't among the levels above, since the state at a charge of −1 misses being stable by 0.27 eV where it comes nearest. In that state, with one unpaired electron and 51% of the atoms' spin on one Se, it has 6 O at 2.08 to 2.30 Å, where Ca had 7 O at 2.31 to 2.54 Å (of which 1 O is now 3.15 Å away), and one O atom has moved 0.8 Å off its site.", "At a charge of −2, but for the move of the conduction-band bottom to HSE06's, electrons are bound hardly more deeply than in the perfect crystal, if at all, and may lie on the host. So that charge isn't counted. A hole traps itself beside it by 0.84 eV, and in the perfect crystal by 0.82 eV, so the defect hardly binds it, and the energy and levels at a charge of +1 aren't counted. Whether a charge more negative than 0 is stable isn't known, since that turns on an energy that this method can't give.", "These numbers aren't settled, and are only for information. With the Fermi level at the valence-band top, the formation energy came out at −0.18 eV at a charge of +2, −0.35 eV at +1, 4.25 eV at −1 and 7.47 eV at −2. A localised carrier's energy is from an orbital of the distorted cell without it, and moves with its band edge from r²SCAN to HSE06. Counted from the valence-band top, the runs put the level (+1/0) at 0.84 eV and the level (0/−2) at 3.49 eV."], "on_the_method": {"known_error": "This sort of defect wasn't checked systematically, but donors' levels deeper than 0.1 eV were 0.4 eV from measured ones on average, and anion vacancies' 0.6 eV; formation energies were 0.5 eV off for Schottky and Frenkel pairs, nearly all in halides, and a like calculation of neutral oxygen vacancies was 0.8 eV off."}}, "run_times": {"this_property": ["Our DFT code, r²SCAN single point (26 atoms, 24 k-points): 18 s on 4 vCPUs (AMD EPYC).", "Our DFT code, HSE06 single point with band energies (26 atoms, 18 k-points, bands at 2 k-points): 3.3 min on 16 vCPUs (AMD EPYC).", "Our DFT code, r²SCAN single point with band energies (26 atoms, 64 k-points, bands at 4 k-points): 13 s on 16 vCPUs (AMD EPYC).", "Our DFT code, r²SCAN DFPT Γ-point phonons, permittivity and Born charges with their ground state (26 atoms, 24 k-points, further k-points of its own for the field's response): 90 s on 16 vCPUs (AMD EPYC).", "pydefect, finite-size charge corrections, 28 runs: 2 to 5 s each on 4 vCPUs (AMD EPYC), summing to 77 s.", "Its runs, timed or not, include those on the perfect crystal, and any on an element, but not those behind its hull of competing phases."]}}